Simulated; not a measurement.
{"formula": "K2Co3S4", "space_group": "Fddd", "property": "Bader charges", "method": {"name": "r²SCAN, with Bader's analysis of the density", "program": "our DFT code", "known_error": "In our tests on over 100 crystals, our DFT code's and VASP's mean charges of an element differed by 0.01 e in the median, and by about 0.3 e at most, in perchlorates, where our DFT code's match a calculation with all the electrons."}, "notes": ["A Bader charge is not an oxidation state: in a salt it's usually smaller, and in an alloy it also counts how the atoms share the space.", "Our own script averages the atoms' charges, and gives any maximum of the density on a bond between two like atoms of a non-metal or metalloid to those atoms.", "The remaining notes are on the crystal's structure and ground state.", "r²SCAN can choose the wrong magnetic order, or give one to a crystal that really has none."], "caution": "The crystal's structure or ground state is in some doubt; see the notes after the results.", "values": {"mean_charges_e": {"K": 0.82, "Co": 0.54, "S": -0.82}, "mean_basin_volumes_Å3": {"K": 20.7, "Co": 13.4, "S": 25.7}}, "structure": {"origin_choice": 2, "cell": {"a": 5.622, "b": 9.805, "c": 26.771}, "sites": [["K", "16g", 0.125, 0.125, 0.5457], ["Co", "8a", 0.125, 0.125, 0.125], ["Co", "16g", 0.125, 0.125, 0.3744], ["S", "32h", 0.1213, 0.2916, 0.07]], "relaxed_in": "r²SCAN", "starting_structure": "a calculated one from the Open Quantum Materials Database"}, "ground_state": {"method": "r²SCAN", "program": "our DFT code", "energy_above_hull_meV_per_atom": 28, "magnetic_order": "antiferromagnetic", "kind_of_order_is_decided_in_this_method": false}, "notes_on_the_results": {"notes": ["The remaining notes are on the crystal's structure and ground state.", "The crystal lies 28 meV per atom above another structure of this formula, one built by analogy with a form of K₂Mn₃S₄, in space group P2/c.", "The magnetic order is undecided, since the lowest states are too close to rank with confidence.", "The gap depends on the order: in r²SCAN and on the same k-points, another state, with a net moment of 3.0 μB per formula unit, has a gap that is 0.09 eV narrower.", "Without a U, the gap in r²SCAN of a compound with moments on an open d shell can be several times too narrow."]}, "run_times": {"this_property": ["Our DFT code, r²SCAN single point with Bader charges (18 atoms, 120 k-points, spin-polarised): 77 s on 16 vCPUs (Intel Xeon)."]}}